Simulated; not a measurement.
{"formula": "CoSO4·4H2O", "space_group": "P2_1/c", "property": "magnetic ground state among collinear orders", "method": {"name": "r²SCAN+U+rVV10 (U = 2.3 eV on Co)", "program": "dft", "known_error": "On oxides and halides with a U in our tests, it told rightly whether a magnet has a net moment or is an antiferromagnet in 158 of 184, missed measured ordered moments by 0.3 μB on average, and gave an order to 10 of 11 that really have none. Its competing phases and elements may have used any of our builds. Put on one zero, their energies agreed within 0.13 meV per atom in nine of ten, but about one magnetic run in fifty ended in another state."}, "notes": ["The moments are spins alone, and a site's is that within a sphere whose radius is about 0.4 of its atom's shortest bond.", "In our tests on oxides, the gap in r²SCAN with a U missed measured ones by 0.5 eV on average, and was about as often too wide as too narrow."], "caution": "Some of these results are doubtful; see the notes after them.", "values": {"magnetic_order": "antiferromagnetic", "kind_of_order_is_decided_in_this_method": false, "net_moment_μB_per_formula_unit": 0.0, "site_moments_μB": {"Co": [2.64, -2.64]}, "list_of_orders": [{"order": "spins opposed in all of the Co–Co pairs at 4.50 Å, none at 5.20 Å, all at 5.80 Å and all at 6.25 Å", "energy_meV_per_magnetic_atom": -0.2}, {"order": "spins opposed in none of the Co–Co pairs at 4.50 Å, all at 5.20 Å, all at 5.80 Å and all at 6.25 Å", "energy_meV_per_magnetic_atom": -0.1}, {"order": "the ground state's order (spins opposed in all of the Co–Co pairs at 4.50 Å, all at 5.20 Å, none at 5.80 Å and all at 6.25 Å)", "energy_meV_per_magnetic_atom": -0.1}, {"order": "spins opposed in all of the Co–Co pairs at 4.50 Å, none at 5.20 Å, none at 5.80 Å and half at 6.25 Å", "energy_meV_per_magnetic_atom": -0.1}, {"order": "parallel spins", "energy_meV_per_magnetic_atom": 0}]}, "structure": {"cell": {"a": 5.795, "b": 13.427, "c": 9.841, "beta": 127.33}, "sites": [["Co", "4e", 0.1499, 0.1017, 0.2212], ["H", "4e", 0.0222, 0.7364, 0.7097], ["H", "4e", 0.0997, 0.0875, 0.4735], ["H", "4e", 0.1321, 0.5149, 0.173], ["H", "4e", 0.1385, 0.1939, 0.7184], ["H", "4e", 0.363, 0.0851, 0.0458], ["H", "4e", 0.3409, 0.6843, 0.0419], ["H", "4e", 0.3621, 0.5966, 0.9423], ["H", "4e", 0.4897, 0.1813, 0.16], ["S", "4e", 0.3701, 0.6102, 0.6768], ["O", "4e", 0.0214, 0.5761, 0.1497], ["O", "4e", 0.0298, 0.2488, 0.2151], ["O", "4e", 0.2358, 0.5532, 0.7426], ["O", "4e", 0.2634, 0.5704, 0.5072], ["O", "4e", 0.3016, 0.7163, 0.6687], ["O", "4e", 0.3151, 0.1412, 0.0867], ["O", "4e", 0.3087, 0.0961, 0.7041], ["O", "4e", 0.4376, 0.6216, 0.056]], "relaxed_in": "r²SCAN+U+rVV10 (U = 2.3 eV on Co)", "starting_structure": "a measured one, of the deuterated compound, from the Crystallography Open Database"}, "ground_state": {"method": "r²SCAN+U+rVV10", "program": "dft", "energy_above_hull_meV_per_atom": 0}, "notes_on_the_results": {"notes": ["By their coarse meshes of k-points, the list's energies can be several meV off.", "The lowest orders that were compared lie within 1 meV per magnetic atom of each other, so in this method the crystal would order only below about 10 K, if at all, unless other pairs of spins couple more strongly.", "The magnetic order is undecided, since the lowest states are too close to rank with confidence. One of them has a net moment of 1.5 μB per formula unit, and the values are for another. Spins are opposed in all of the Co–Co pairs at 4.50 Å and in all at 5.20 Å. The spins form alternating (001) layers, 3.9 Å apart.", "This is the lowest state found from 14 collinear starts. The list's distances and energies, per Co, are from rougher runs with fewer k-points, on the structure relaxed from parallel spins. With the full k-points, and relaxed only where that promised a gain, this state lies 0.1 meV per Co below parallel spins. Relaxing this order promised next to no gain, so its structure is the one to which the parallel start relaxed. The list leaves out further states, from −0.1 up.", "The electrons with a U may settle in several states, and this is the lowest that a search found in this cell."]}}